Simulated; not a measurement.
{"formula": "Sr3PN", "space_group": "Pm-3m", "property": "relaxed structure and formation energy", "method": {"name": "r²SCAN+rVV10", "program": "dft", "known_error": "On compounds with a large volume per atom in our tests, it missed measured formation enthalpies by 0.06 eV per atom and volumes by 1.7% on average. Its competing phases and elements may have used any of our builds. Put on one zero, their energies agreed within 0.13 meV per atom in nine of ten, but about one magnetic run in fifty ended in another state."}, "notes": ["A learned potential took the relaxation's first steps, and DFT finished it. No distortion of lower symmetry was looked for, except any that an order of spins or orbitals brings, so the crystal may be unstable against one.", "The hull is built from a list of measured and predicted phases of these elements, in the same method. Most of those were relaxed by a learned potential and then loosely by DFT, which in a few left the potential's cell as it was.", "The formation energy is relative to fcc Sr (ferromagnetic in r²SCAN+rVV10, unlike the real metal; the moments lower that metal by about 8 meV per Sr atom), black P (measured enthalpies usually start from red P or else from white P, which lies higher) and N₂ molecules.", "The relaxed crystal is itself among the listed phases, one from the Materials Project."], "caution": "Some of these results are doubtful; see the notes after them.", "values": {"formation_energy_eV_per_atom": -1.02, "energy_above_hull_meV_per_atom": 61, "cohesive_energy_eV_per_atom": 3.86, "band_gap_eV": 0.76, "gap_is_direct": true, "least_direct_gap_eV": 0.76, "density_g_per_cm3": 4.02, "volume_Å3_per_atom": 25.45, "magnetic_order": "none", "dimensions_of_bonding": 3, "is_polar": false, "nearest_neighbours_Å": {"Sr–N": 2.52, "Sr–P": 3.56}, "neighbours": {"Sr": "2 N at 2.52 Å (180° apart), 8 Sr at 3.56 Å and 4 P at 3.56 Å [SrN₂P₄ octahedron, uneven bonds]", "P": "12 Sr at 3.56 Å", "N": "6 Sr at 2.52 Å"}, "lowest_mixture_of_other_formulas": [{"formula": "Sr5P3", "space_group": "P6_3/mcm", "share_of_atoms": 0.471, "formation_energy_eV_per_atom": -1.217, "structure_is_by_analogy": true}, {"formula": "Sr2N", "space_group": "R-3m", "share_of_atoms": 0.388, "formation_energy_eV_per_atom": -0.724, "structure_is_from": "the Materials Project"}, {"formula": "Sr2PN3", "space_group": "Cmce", "share_of_atoms": 0.141, "formation_energy_eV_per_atom": -1.279, "structure_is_by_analogy": true}], "energy_above_that_mixture_meV_per_atom": 14}, "structure": {"cell": {"a": 5.03}, "sites": [["Sr", "3c", 0, 0.5, 0.5], ["P", "1a", 0, 0, 0], ["N", "1b", 0.5, 0.5, 0.5]], "relaxed_in": "r²SCAN+rVV10", "before_relaxation": {"source": "a calculated one from the Materials Project", "space_group": "Pm-3m", "cell": {"a": 5.059}, "sites": [["Sr", "3c", 0, 0.5, 0.5], ["P", "1a", 0, 0, 0], ["N", "1b", 0.5, 0.5, 0.5]]}}, "notes_on_the_results": {"notes": ["Through its 4 P and 2 N, Sr shares faces with 8 Sr, edges with 4 Sr, and corners with 22 Sr (Sr–N/P–Sr 120 to 180°).", "The crystal lies 61 meV per atom above another structure of this formula, one from our own calculations in space group Pnma. That structure has a formation energy of −1.081 eV per atom and 25.4 Å³ per atom, and is listed with 20 atoms in its primitive cell. On its own mesh of k-points, that structure's gap is 1.2 eV in r²SCAN+rVV10.", "No moments survive from a start with parallel spins.", "The band gap is direct, at Γ.", "At its size, the gap in r²SCAN+rVV10 is typically 20 to 40% too narrow, by our tests, and can be under half the real one."]}, "run_times": {"relaxation_and_ground_state": ["The learned potential PET-MAD, first guess at the structure, which DFT may not use (5 atoms): 14 s on 4 vCPUs (AMD EPYC).", "r²SCAN+rVV10 single point (5 atoms, 5×5×5 k-mesh, spin-polarised): 5 s on 4 vCPUs (Intel Xeon Platinum 8375C).", "r²SCAN+rVV10 relaxation, 2 runs (5 atoms): 4 s (500 k-points, 3 steps) and 8 s (128 k-points, 4 steps) on 4 vCPUs.", "r²SCAN+rVV10 single point with band energies, 2 runs (5 atoms, 256 k-points): 3 s (bands at 2 k-points) and 5 s (bands at 44 k-points) on 4 vCPUs.", "Together these used 2.6 vCPU-minutes."]}}